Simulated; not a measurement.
{"formula": "SrLa2YCo", "space_group": "P4/mmm", "property": "Bader charges", "method": {"name": "r²SCAN, with Bader's analysis of the density", "program": "our DFT code", "known_error": "In our tests on over 100 crystals, our DFT code's and VASP's mean charges of an element differed by 0.01 e in the median, and by about 0.3 e at most, in perchlorates, where our DFT code's match a calculation with all the electrons."}, "notes": ["A Bader charge is not an oxidation state: in a salt it's usually smaller, and in an alloy it also counts how the atoms share the space.", "Our own script averages the atoms' charges, and gives any maximum of the density on a bond between two like atoms of a non-metal or metalloid to those atoms.", "Electrons between the atoms, as in an electride, count as an atom's unless the density has a maximum there.", "The remaining notes are on the crystal's structure and ground state.", "r²SCAN puts the magnetic metals Cr, Fe and Co too low in energy beside many of their compounds, so one that has been made can seem unstable, most of all where that element is among its competing phases."], "values": {"mean_charges_e": {"Sr": 0.89, "La": 0.46, "Y": 0.43, "Co": -2.19}, "mean_basin_volumes_Å3": {"Sr": 28.0, "La": 36.6, "Y": 36.7, "Co": 33.2}, "electrons_outside_the_atoms_per_formula_unit": 0.04}, "structure": {"cell": {"a": 5.471, "c": 5.735}, "sites": [["Sr", "1a", 0, 0, 0], ["La", "2e", 0, 0.5, 0.5], ["Y", "1c", 0.5, 0.5, 0], ["Co", "1d", 0.5, 0.5, 0.5]], "relaxed_in": "r²SCAN", "starting_structure": "a calculated one from the Alexandria database"}, "ground_state": {"method": "r²SCAN", "program": "our DFT code", "energy_above_hull_meV_per_atom": 101, "magnetic_order": "none"}, "notes_on_the_results": {"notes": ["The density has maxima away from the nuclei, whose 0.04 electrons per formula unit belong to no atom."]}, "run_times": {"this_property": ["Our DFT code, r²SCAN single point with Bader charges (5 atoms, 500 k-points): 30 s on 4 vCPUs (Intel Xeon)."]}}